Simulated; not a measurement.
{"formula": "Y4Fe4Co12B3C", "space_group": "P-6m2", "property": "orbital make-up of the electronic states", "method": {"name": "r²SCAN, with Löwdin's projections of the states", "program": "our DFT code", "known_error": "In our tests on 61 crystals, our DFT code and VASP agreed within 0.05 eV on a centre and 1 point on a share nine times in ten, but another choice of orbitals often changes a share by 10 to 60% of itself, and typically moves a centre by 0.1 eV, or by 0.3 for an early metal's d and 0.7 for a metal's p."}, "notes": ["Our DFT code projects the states on free atoms' orbitals, made orthogonal by Löwdin's method, and our own script averages over energy, so counts and shares are approximate.", "A shell's centre is the mean energy of the middle 80% of its filled states, over all its element's atoms, and its marks are the means around their 10% and 90% points. Its count includes its share of the bonds, so a formally empty shell has one too.", "Energies are from the Fermi level, and states are counted down to −12 eV, or −17 for Y 4d, B 2p and C 2p. A shell may have gaps between its marks, so its centre is a mean and needn't be a level. Weight in a distant band can pull a mark far out, and the centre too.", "Densities of states are of both spins, and are converged to about 5%, except beside narrow peaks and in dips. Those at the Fermi level are averaged over about 0.1 eV, so beside a steep edge they take in its tail.", "The rest of the states lies in shells that aren't named, such as most elements' outer s, or in no orbital, as between the atoms. Most metals' empty p shells aren't projected on, so their neighbours' counts and shares take in part of that weight.", "The d shell of Y is wide enough to take in part of the neighbours' states, so its weight in the filled states and at the Fermi level can be too high.", "The remaining notes are on the crystal's structure and ground state.", "r²SCAN puts the magnetic metals Cr, Fe and Co too low in energy beside many of their compounds, so one that has been made can seem unstable, most of all where that element is among its competing phases.", "r²SCAN can give a metal moments that are too large, or that the real one lacks, and can choose the wrong order."], "caution": "The crystal's structure or ground state is in some doubt; see the notes after the results.", "structure": {"cell": {"a": 5.065, "c": 13.483}, "sites": [["Y", "1a", 0, 0, 0], ["Y", "1b", 0, 0, 0.5], ["Y", "2g", 0, 0, 0.2524], ["Fe", "2h", "1/3", "2/3", 0.2533], ["Fe", "2i", "2/3", "1/3", 0.2515], ["Co", "6n", 0.4999, 0.5001, 0.1075], ["Co", "6n", 0.5021, 0.4979, 0.3979], ["B", "1c", "1/3", "2/3", 0], ["B", "1d", "1/3", "2/3", 0.5], ["B", "1e", "2/3", "1/3", 0], ["C", "1f", "2/3", "1/3", 0.5]], "relaxed_in": "r²SCAN", "starting_structure": "a calculated one from the Materials Project"}, "values": {"filled_shells": {"Y 4d": {"electrons_per_atom": 2.3, "centre_eV": -2.79, "lower_mark_eV": -6.2, "upper_mark_eV": -0.7}, "Fe 3d": {"electrons_per_atom": 6.6, "centre_eV": -3.2, "lower_mark_eV": -4.7, "upper_mark_eV": -1.3}, "Co 3d": {"electrons_per_atom": 7.8, "centre_eV": -2.42, "lower_mark_eV": -4.5, "upper_mark_eV": -0.8}, "B 2p": {"electrons_per_atom": 2.8, "centre_eV": -4.15, "lower_mark_eV": -6.4, "upper_mark_eV": -1.3}, "C 2p": {"electrons_per_atom": 3.5, "centre_eV": -5.22, "lower_mark_eV": -7.0, "upper_mark_eV": -1.9}}, "states_at_the_fermi_level_per_eV_per_atom": 0.81, "mean_states_per_eV_per_atom_in_ranges_from_the_fermi_level": {"−1.5 to 0 eV": 0.9, "−0.3 to 0 eV": 0.63, "0 to 0.3 eV": 0.88, "0 to 1.5 eV": 0.8}, "shares_at_the_fermi_level_percent": {"Co 3d": 72, "Fe 3d": 9, "Y 4d": 7, "B 2p": 3, "C 2p": 1, "the rest": 8}, "states_at_the_fermi_level_per_eV_per_atom_of_its_element": {"Y 4d": 0.34, "Fe 3d": 0.44, "Co 3d": 1.17, "B 2p": 0.18, "C 2p": 0.2}}, "ground_state": {"method": "r²SCAN", "program": "our DFT code", "energy_above_hull_meV_per_atom": 106, "magnetic_order": "antiferromagnetic", "kind_of_order_is_decided_in_this_method": false}, "notes_on_the_results": {"notes": ["Within 1.5 eV of the Fermi level the density of states, per eV and atom and averaged over about 0.1 eV, is highest (1.52) at −1.30 eV. Within 1.5 eV of the Fermi level it is lowest (0.49) at +0.45 eV.", "The remaining notes are on the crystal's structure and ground state.", "The magnetic order is undecided, since the lowest states are too close to rank with confidence."]}, "run_times": {"this_property": ["Our DFT code, r²SCAN single point with density of states (24 atoms, 192 k-points, 1,125-point k-mesh for the density of states, spin-polarised): 6.7 min on 16 vCPUs (Intel Xeon)."]}}